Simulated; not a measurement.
{"formula": "MgCdMnTe3", "space_group": "P3m1", "property": "magnetocrystalline anisotropy and orbital moments", "method": {"name": "r²SCAN with spin–orbit coupling, in the projected form, by second variation", "program": "dft", "known_error": "On insulators with first-row d³ or high-spin d⁵ ions in our tests, it missed the measured anisotropy by up to 0.35 meV per magnetic atom. On eight of those in the DFT code, second variation missed by up to 0.13 meV, which was half of that crystal's measured value, and gave the wrong sign for one with a tiny anisotropy. r²SCAN has no unique form for spins that can tilt. On 60 random magnets with small cells, in the DFT code but with older PAW data and coarser k-meshes, the spin–orbit part in its multicollinear form, which we trust less, differed from the projected form's by a median of 21%, and had the other sign for 6. In the projected form, second variation came within 10% of self-consistent runs for 56 of the 58 of those that had both."}, "notes": ["These values belong to the calculated collinear order, which may well not be the real one, and another order would have others.", "The anisotropy is for 0 K, and includes the dipolar energy. We haven't tested the orbital moments against measurements.", "The remaining notes are on the crystal's structure and ground state.", "A non-collinear magnetic order, of which none was calculated, may be lower.", "Without a U, the gap in r²SCAN+rVV10 of a compound with moments on an open d shell can be several times too narrow.", "With spin–orbit coupling a gap in r²SCAN+rVV10 is usually too narrow, so it needn't be nearer the real one than the gap without.", "r²SCAN+rVV10 can choose the wrong magnetic order, or give one to a crystal that really has none."], "caution": "The crystal's structure or ground state is in some doubt; see the notes after the results.", "structure": {"cell": {"a": 4.539, "c": 11.095}, "sites": [["Mg", "1a", 0, 0, 0], ["Cd", "1b", "1/3", "2/3", 0.342], ["Mn", "1c", "2/3", "1/3", 0.6702], ["Te", "1a", 0, 0, 0.251], ["Te", "1b", "1/3", "2/3", 0.5963], ["Te", "1c", "2/3", "1/3", 0.9163]], "relaxed_in": "r²SCAN+rVV10", "starting_structure": "a calculated one, made by putting other elements into a structure from the Materials Project or the Crystallography Open Database and relaxing it with the learned potential PET-OMat"}, "values": {"anisotropy_constant_MJ_per_m3": 0.009, "anisotropy_energy_meV_per_magnetic_atom": 0.011, "easy_axis": "[0.50 1 −0.56]", "hard_axis": "[0.50 1 0.22]", "direction_is_clear_of_the_known_error": false, "orbital_moments_μB": {"spins along [0.50 1 −0.56]": {"Mn": 0.025}, "spins along a": {"Mn": 0.025}}}, "ground_state": {"method": "r²SCAN+rVV10", "program": "dft", "energy_above_hull_meV_per_atom": 17, "magnetic_order": "antiferromagnetic"}, "notes_on_the_results": {"notes": ["In the calculated order, spins are opposed in 2/3 of the Mn–Mn pairs at 4.54 Å. The real crystal's pattern can be another.", "Spin–orbit coupling is added to the collinear state by second variation. In r²SCAN the spin moments within atomic spheres are Mn ±4.39 μB. Without spin–orbit coupling, and on a rough k-mesh, the gap is about 2.1 eV.", "The easiest direction comes out as [0.50 1 −0.56]. Spins along a cost 0.0111 meV per magnetic atom more, and along [0.50 1 0.22], the hardest, 0.1422. The barrier between the first two is K = 0.0090 MJ/m³, to within about 0.0015 from the k-points and their smearing. K is less than semilocal functionals usually miss by in an insulator, so which direction is easier isn't settled. The order has less symmetry than the crystal, and this is for the domain whose spins are reversed by the shortest step along [110] and kept by that along a.", "In meV per magnetic atom, the energy along a less that along [0.50 1 −0.56] is made of +0.0378 from spin–orbit coupling in second variation and −0.0267 from the dipolar fields between the atoms (without a sample's shape). Half the change in each element's spin–orbit energy is Mg +0.0003, Cd +0.0021, Mn +0.0041, Te +0.0306. That splits what two elements cause together equally between them, and would add up to the first part if second order were exact.", "Orbital moments are means over a site's atoms, projected on orthogonalised (Löwdin) atomic orbitals, in second variation, and positive where parallel to the atom's spin.", "The dipolar part is summed over the spin density of the run without spin–orbit coupling. It leaves out each atom's field on itself, taking an atom to be all the points that lie nearest to it. With touching spheres as the atoms, it would be −0.0259 meV per magnetic atom, in place of −0.0267.", "In its projected form, r²SCAN sees the spin density only along the direction that is being tested, so a tilt of the spins away from that direction has no exchange field.", "The finest k-mesh has 240 points, with a smearing of 0.05 eV. The directions are compared by their free energies at that smearing. The PAW data and the cutoff, of 528 eV, are the defaults of the DFT code.", "The remaining notes are on the crystal's structure and ground state.", "In its magnetic order, a distortion strains the crystal by up to 0.2%, which is averaged out in the structure that is given."]}, "run_times": {"this_property": ["r²SCAN single point (12 atoms, 30 k-points, spin-polarised): 17 s on 4 vCPUs (Intel Xeon).", "NumPy and SciPy, dipolar sum over the spin density: 7 s on 4 vCPUs (Intel Xeon).", "r²SCAN single point with force-theorem magnetic anisotropy, continued from the converged state, 2 runs (12 atoms, 30 k-points, spin-polarised): 78 s and 4.2 min (240-point k-mesh for the non-self-consistent bands) on 4 vCPUs (Intel Xeon).", "Together these used 23 vCPU-minutes."]}}